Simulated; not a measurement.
{"material": "amorphous SiO₂/largely crystalline HfO₂ with an oxide layer of Be, at 10.9×10¹⁴ cations/cm²", "family": "thinner and thicker dipole layers between amorphous silica and largely crystalline hafnia", "design": {"dopant": "Be", "codopant": null, "share": 50, "cations": 12}, "added_cations_1e14_per_cm2": {"Be": 10.88}, "method": "Learned potentials made this structure. NEP89 quenched the two films, and PET-MAD relaxed them, and then, with every mass set to 25 u, melted the middle of the stack at 5000 K, held it at 3200 K for 4.5 ps, cooled it to 1400 K in 9 ps and then to 100 K, and relaxed it. r²SCAN at 500 eV (PAW, Γ point, dipole correction) then relaxed it for up to 12 steps, towards 0.12 eV/Å. Atoms tagged 0 stayed where the potentials put them, and those tagged 2 moved as one body. The undoped stacks' and crystalline oxides' values were calculated beforehand in the DFT code, with the same PAW files. A threshold shift is the vacuum step of a blank, which is the same stack with a layer of HfO₂, less this stack's. The blank's layer has as many cations as this one. What HSE06 adds to the blank is taken from a blank with eight. No cell was tested for whether bonds still join the silica to the hafnia.", "check_against_measurements": "At this dose the method failed its check. With La, Al and Y, mean shifts from the blank were 0.37 V off, where predicting no shift gives 0.29, though the three came out in the measured order. From the stack with no layer, which wasn't the check's zero, they were 0.20 V off. The measured values were interpolated or scaled from other doses, and the other elements and quantities are unchecked at this one. No measured shift was compared for Be.", "limits": "There is no silicon channel, gate metal or fixed charge, and the layer was put at the interface by hand. The potentials have no explicit long-range electrostatics. PET-MAD's energies favour large dipoles more than r²SCAN's do, so it probably exaggerates differences between layers. The slab's free faces can set its gap. The melt's height is fixed by an assumed volume for each oxide, which the added thickness mostly repeats.", "note": "This is one small glass. Its step scatters from glass to glass by 0.6 to 1.2 V, depending on the layer, so only the mean of many is a prediction. A state's shares are as the DFT code divides it among the atoms, and another division would give other shares.", "zero_of_the_shifts": "The blank only adds HfO₂ to HfO₂, which should shift nothing, yet its vacuum step lies 0.41 ± 0.05 V from that of the stack with no layer, for an unknown cause. So the zero of these shifts is unsure by about that much, and those from the blank were mostly more negative than the measured ones. This layer's mean shift is negative from the blank and positive from the stack with no layer, so the calculation doesn't show which way it moves a threshold.", "threshold_shift_of_all_cells_V": {"mean": -0.054, "standard_error": 0.084, "cells": 128, "mean_from_the_stack_with_no_layer": 0.356}, "r2SCAN": {"vacuum_step_hafnia_less_silica_eV": -1.397, "slab_gap_eV": 3.833, "highest_filled_state_shares": {"Si": 0.02, "O": 0.95, "Hf": 0.01, "Be": 0.03}, "lowest_empty_state_shares": {"Si": 0.0, "O": 0.4, "Hf": 0.6, "Be": 0.0}, "threshold_shift_V": -0.226, "largest_force_left_eV_per_angstrom": 0.092, "dopants": {"Be": {"effective_coordination_number": 3.04, "oxygen_bond_angstrom": 1.561, "share_of_its_oxygens_on_Si": 0.72, "share_of_its_oxygens_on_Hf": 0.24}}, "Si_O_Si_bridges": 40, "oxygens_on_one_Si": 17, "O_O_bonds": 0}, "structure_from_the_learned_potentials": {"cell_angstrom": [10.5, 10.5, 28.0], "elements": "Si Si O O O O Si Si O Si Si Si O O Si O O O O O Si Si Si O Si Si O O Si Si O Si O O O O O Si Si O O O O O O O O O O O Si O Si O O O Si O O O Si O O O O O O O O Si Si O O O O O Hf Hf Hf O O O Hf O O O O O Hf O Hf O Hf O O O O Hf O O Hf O Hf Hf Hf O O Hf Hf O Hf O O O O O Hf O O O O O Hf Hf Hf O Hf O Hf O O O O O O Hf O O O O O Hf O Hf O Be O O Be Be O Be Be O Be O Be Be Be Be O O Be O O Be O O", "tags": "111011101000100000101010100111110001000011100110010010100101111001100101112111111212122221212121122212221112112222121112212121122211112222221121111111111111111111111111", "positions_angstrom": [[0.151, 10.004, 13.746], [8.223, 0.95, 9.158], [2.046, 5.784, 9.559], [2.651, 1.291, 7.18], [1.29, 0.77, 13.914], [0.219, 1.915, 11.504], [0.274, 7.172, 15.258], [8.625, 1.405, 6.07], [5.221, 7.335, 11.596], [2.862, 2.906, 7.11], [1.826, 6.92, 8.463], [10.411, 3.842, 6.021], [8.243, 3.971, 14.041], [6.499, 3.457, 7.344], [7.624, 4.631, 7.388], [4.256, 3.054, 6.189], [7.015, 5.874, 6.564], [8.949, 10.359, 5.648], [8.588, 6.28, 12.849], [7.37, 8.236, 5.522], [0.175, 0.431, 10.944], [3.783, 0.12, 7.217], [3.051, 4.564, 9.836], [3.461, 9.398, 6.186], [6.46, 8.498, 11.66], [7.291, 8.768, 8.728], [8.755, 1.414, 7.714], [1.057, 8.76, 14.407], [7.928, 4.85, 12.71], [8.63, 3.787, 9.873], [1.562, 0.241, 10.077], [1.096, 2.31, 14.49], [2.096, 7.242, 5.317], [6.136, 8.044, 7.838], [7.091, 1.838, 5.584], [3.905, 0.636, 13.322], [9.135, 4.276, 6.933], [0.604, 6.722, 5.804], [6.324, 7.329, 6.375], [3.176, 3.6, 8.569], [9.385, 0.133, 14.43], [0.089, 9.808, 12.135], [7.8, 2.36, 9.826], [7.843, 4.937, 8.952], [9.776, 2.42, 5.439], [7.303, 8.183, 10.269], [1.684, 8.315, 9.277], [1.421, 3.504, 6.604], [3.222, 7.095, 7.64], [10.204, 3.672, 9.581], [3.409, 7.758, 6.162], [8.639, 8.682, 7.769], [8.084, 7.297, 14.02], [4.869, 7.239, 5.653], [3.667, 9.759, 18.556], [10.0, 7.893, 5.539], [8.78, 8.806, 6.121], [3.323, 9.221, 11.247], [7.026, 10.352, 8.976], [8.519, 4.175, 11.42], [2.595, 4.049, 12.576], [1.368, 3.501, 13.443], [2.14, 3.724, 10.994], [5.224, 0.85, 6.993], [3.758, 9.966, 8.678], [3.997, 3.274, 12.858], [4.441, 4.957, 10.484], [0.204, 5.249, 5.184], [0.657, 6.54, 7.422], [2.61, 9.552, 9.793], [5.748, 2.313, 6.472], [9.396, 0.193, 9.976], [3.635, 5.987, 18.943], [6.167, 2.564, 19.154], [7.891, 2.517, 22.811], [0.922, 2.526, 19.138], [7.398, 6.12, 17.17], [4.816, 4.31, 18.618], [7.488, 9.517, 17.616], [3.397, 4.36, 17.069], [1.219, 0.768, 17.288], [2.641, 6.022, 22.804], [9.962, 7.742, 18.687], [10.332, 2.52, 22.754], [6.261, 4.984, 12.424], [7.893, 6.016, 22.806], [2.634, 9.521, 22.808], [10.286, 7.772, 20.797], [9.037, 7.769, 22.383], [0.642, 7.772, 16.885], [6.45, 9.517, 21.283], [1.894, 6.544, 15.184], [9.038, 0.766, 22.386], [0.919, 6.125, 19.066], [7.564, 4.263, 20.994], [8.884, 9.543, 19.079], [6.249, 0.723, 17.268], [3.784, 0.768, 22.384], [5.036, 0.767, 20.799], [7.566, 0.764, 20.998], [2.214, 5.975, 17.404], [5.037, 7.766, 20.797], [3.784, 7.77, 22.381], [3.787, 4.269, 22.385], [10.154, 0.739, 18.661], [6.163, 9.504, 19.212], [0.904, 4.294, 17.256], [1.201, 6.022, 21.278], [2.146, 9.404, 17.302], [6.143, 6.034, 19.029], [6.451, 6.016, 21.282], [7.565, 7.768, 20.996], [5.036, 4.267, 20.8], [10.288, 0.768, 20.798], [0.918, 9.394, 19.052], [10.333, 6.021, 22.751], [4.764, 7.748, 18.66], [6.108, 7.896, 17.221], [10.261, 2.616, 15.322], [2.314, 7.772, 20.989], [2.316, 0.771, 20.992], [3.694, 2.348, 18.54], [6.45, 2.514, 21.284], [7.409, 2.584, 17.352], [1.198, 9.521, 21.278], [8.913, 2.484, 18.75], [4.962, 0.789, 18.765], [10.329, 9.521, 22.753], [1.201, 2.52, 21.28], [2.639, 2.521, 22.809], [8.676, 4.245, 16.871], [9.43, 7.978, 14.61], [8.854, 5.969, 18.775], [3.417, 7.938, 13.542], [5.075, 9.517, 22.751], [9.038, 4.265, 22.381], [5.081, 2.517, 22.757], [5.083, 6.021, 22.757], [7.886, 9.517, 22.816], [2.315, 4.27, 20.994], [8.924, 0.507, 17.033], [9.963, 4.268, 18.645], [10.287, 4.266, 20.795], [2.109, 2.68, 17.367], [7.24, 8.338, 13.08], [3.851, 7.969, 12.08], [7.706, 1.964, 15.479], [6.186, 4.252, 17.139], [5.307, 5.792, 11.395], [2.881, 0.675, 14.577], [3.279, 7.703, 17.216], [5.488, 3.737, 12.826], [4.709, 1.9, 13.326], [3.002, 9.929, 15.52], [9.415, 4.284, 15.37], [10.075, 5.699, 15.322], [2.753, 6.581, 13.902], [4.318, 10.23, 12.129], [7.374, 2.695, 14.236], [2.636, 8.818, 14.5], [5.726, 9.912, 11.732], [6.12, 2.487, 13.41], [0.587, 3.099, 10.659], [8.576, 7.859, 17.2], [7.265, 6.514, 15.175], [9.066, 1.157, 15.513], [2.862, 5.595, 12.77], [2.512, 2.166, 15.369]]}, "structure_after_r2SCAN": {"cell_angstrom": [10.5, 10.5, 28.0], "elements": "Si Si O O O O Si Si O Si Si Si O O Si O O O O O Si Si Si O Si Si O O Si Si O Si O O O O O Si Si O O O O O O O O O O O Si O Si O O O Si O O O Si O O O O O O O O Si Si O O O O O Hf Hf Hf O O O Hf O O O O O Hf O Hf O Hf O O O O Hf O O Hf O Hf Hf Hf O O Hf Hf O Hf O O O O O Hf O O O O O Hf Hf Hf O Hf O Hf O O O O O O Hf O O O O O Hf O Hf O Be O O Be Be O Be Be O Be O Be Be Be Be O O Be O O Be O O", "tags": "111011101000100000101010100111110001000011100110010010100101111001100101112111111212122221212121122212221112112222121112212121122211112222221121111111111111111111111111", "positions_angstrom": [[0.1, 10.006, 13.69], [8.214, 0.954, 9.154], [2.017, 5.779, 9.552], [2.651, 1.291, 7.18], [1.258, 0.765, 13.837], [0.21, 1.906, 11.484], [0.231, 7.235, 15.161], [8.625, 1.405, 6.07], [5.188, 7.366, 11.552], [2.862, 2.906, 7.11], [1.826, 6.92, 8.463], [10.411, 3.842, 6.021], [8.198, 4.043, 13.975], [6.499, 3.457, 7.344], [7.624, 4.631, 7.388], [4.256, 3.054, 6.189], [7.015, 5.874, 6.564], [8.949, 10.359, 5.648], [8.527, 6.356, 12.744], [7.37, 8.236, 5.522], [0.165, 0.425, 10.913], [3.783, 0.12, 7.217], [3.03, 4.569, 9.823], [3.461, 9.398, 6.186], [6.42, 8.538, 11.611], [7.291, 8.768, 8.728], [8.755, 1.414, 7.714], [1.028, 8.772, 14.361], [7.905, 4.908, 12.633], [8.638, 3.779, 9.852], [1.548, 0.253, 10.039], [1.044, 2.302, 14.413], [2.096, 7.242, 5.317], [6.136, 8.044, 7.838], [7.091, 1.838, 5.584], [3.883, 0.68, 13.246], [9.135, 4.276, 6.933], [0.604, 6.722, 5.804], [6.324, 7.329, 6.375], [3.176, 3.6, 8.569], [9.347, 0.175, 14.358], [0.061, 9.785, 12.084], [7.786, 2.363, 9.824], [7.843, 4.937, 8.952], [9.776, 2.42, 5.439], [7.304, 8.18, 10.261], [1.67, 8.319, 9.262], [1.421, 3.504, 6.604], [3.222, 7.095, 7.64], [10.204, 3.636, 9.54], [3.409, 7.758, 6.162], [8.639, 8.682, 7.769], [8.035, 7.355, 13.938], [4.869, 7.239, 5.653], [3.587, 9.83, 18.454], [10.0, 7.893, 5.539], [8.78, 8.806, 6.121], [3.285, 9.238, 11.232], [7.026, 10.352, 8.976], [8.56, 4.19, 11.398], [2.553, 4.072, 12.541], [1.32, 3.511, 13.388], [2.118, 3.718, 10.964], [5.224, 0.85, 6.993], [3.758, 9.966, 8.678], [3.969, 3.319, 12.813], [4.421, 4.979, 10.453], [0.204, 5.249, 5.184], [0.657, 6.54, 7.422], [2.59, 9.559, 9.77], [5.748, 2.313, 6.472], [9.387, 0.191, 9.952], [3.559, 6.043, 18.834], [6.089, 2.627, 19.038], [7.79, 2.585, 22.698], [0.841, 2.599, 19.022], [7.316, 6.188, 17.086], [4.739, 4.366, 18.502], [7.412, 9.588, 17.5], [3.324, 4.416, 16.963], [1.146, 0.826, 17.194], [2.54, 6.089, 22.691], [9.872, 7.808, 18.58], [10.231, 2.588, 22.64], [6.249, 5.009, 12.325], [7.792, 6.083, 22.693], [2.533, 9.588, 22.695], [10.185, 7.84, 20.684], [8.936, 7.836, 22.27], [0.56, 7.826, 16.788], [6.349, 9.584, 21.17], [1.852, 6.573, 15.12], [8.937, 0.834, 22.272], [0.827, 6.184, 18.961], [7.462, 4.331, 20.881], [8.795, 9.614, 18.967], [6.177, 0.795, 17.157], [3.683, 0.836, 22.271], [4.935, 0.835, 20.686], [7.464, 0.832, 20.884], [2.142, 6.027, 17.307], [4.936, 7.834, 20.684], [3.683, 7.837, 22.268], [3.686, 4.337, 22.272], [10.072, 0.808, 18.55], [6.081, 9.573, 19.093], [0.827, 4.353, 17.138], [1.1, 6.089, 21.164], [2.066, 9.469, 17.216], [6.06, 6.101, 18.919], [6.35, 6.083, 21.169], [7.463, 7.836, 20.882], [4.935, 4.335, 20.687], [10.187, 0.836, 20.685], [0.831, 9.455, 18.948], [10.232, 6.088, 22.638], [4.682, 7.818, 18.548], [6.026, 7.957, 17.111], [10.214, 2.602, 15.251], [2.213, 7.84, 20.876], [2.214, 0.839, 20.879], [3.616, 2.404, 18.42], [6.348, 2.582, 21.171], [7.344, 2.644, 17.245], [1.097, 9.589, 21.165], [8.833, 2.555, 18.647], [4.887, 0.855, 18.653], [10.227, 9.589, 22.64], [1.1, 2.588, 21.167], [2.538, 2.588, 22.696], [8.614, 4.313, 16.761], [9.388, 8.049, 14.496], [8.766, 6.031, 18.666], [3.402, 7.954, 13.51], [4.974, 9.584, 22.638], [8.936, 4.333, 22.268], [4.98, 2.584, 22.644], [4.982, 6.088, 22.644], [7.785, 9.585, 22.703], [2.214, 4.338, 20.881], [8.85, 0.587, 16.934], [9.892, 4.338, 18.532], [10.186, 4.334, 20.682], [2.033, 2.743, 17.258], [7.171, 8.411, 13.044], [3.823, 7.987, 12.051], [7.65, 2.024, 15.372], [6.116, 4.312, 17.029], [5.299, 5.833, 11.328], [2.845, 0.699, 14.487], [3.189, 7.767, 17.13], [5.462, 3.764, 12.71], [4.686, 1.945, 13.24], [2.967, 9.97, 15.446], [9.325, 4.391, 15.278], [10.02, 5.772, 15.2], [2.715, 6.606, 13.848], [4.287, 10.264, 12.065], [7.342, 2.745, 14.123], [2.62, 8.829, 14.467], [5.687, 9.949, 11.642], [6.107, 2.513, 13.271], [0.579, 3.085, 10.635], [8.497, 7.927, 17.092], [7.212, 6.569, 15.08], [9.037, 1.24, 15.415], [2.798, 5.621, 12.72], [2.472, 2.185, 15.281]]}, "run_times": ["melt and quench of 2 cells with the learned potential PET-MAD, 64 runs (168 atoms): 2,757 to 4,748 s each on 4 vCPUs (AMD EPYC, Intel Xeon).", "r²SCAN relaxation, 128 runs (168 atoms): 110 to 756 s each on 16 vCPUs (AMD EPYC, Intel Xeon).", "HSE06 single point, 4 runs (168 atoms): 396 to 638 s each on 16 vCPUs (AMD EPYC, Intel Xeon)."]}